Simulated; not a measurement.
{"material": "amorphous Sb₁₉S₈₁", "family": "selector and phase-change alloys", "design": {"base": "S", "second": "Sb", "second_percent": 19, "third": null, "third_percent": 0, "fourth": null, "fourth_percent": 0}, "nominal_atomic_percent": {"S": 81.0, "Sb": 19.0}, "method": "A learned potential (a NEP) made 4 melts of about 100 atoms at 1400 K. The DFT code then cooled them on r²SCAN+rVV10's own forces, from 1200 to 300 K at 14 K/ps under 0.3 GPa, at Γ, with large-core PAW datasets, a cutoff of 300 eV, a smearing of 0.15 eV, steps of 7 fs and a loose convergence of the electrons. It then relaxed the atoms and the volume at 0 K, with its usual datasets. The load was chosen to bring six trial glasses near their measured densities when a learned potential cooled them. So fast a quench leaves more disorder than a real glass has, and the composition may really crystallise or unmix. The DFT code calculated the cells in r²SCAN+rVV10 at Γ, without spin. A cell counts as relaxed if no force is over 0.15 eV/Å. A learned potential proposes how the ions follow a strain or a field, and directions in which it slides are pinned. That can leave one cell's modulus a fifth too high. The moduli are Voigt's averages, an upper bound. Neighbours are counted within 0.4 Å of the sum of their covalent radii but not across four-membered rings, and their means are over the atoms. The mean bond length averages each kind of bond's median. The formation energy is from the elements' crystals, in the same build and at the same cutoff but on their own k-meshes, with no correction. The electrons' responses are plain r²SCAN's. ε∞ and the Born charges are by perturbation theory, on a shifted 2×2×2 mesh. The spectrum is the DFT code's, of independent electrons on a 2×2×2 mesh, with the empty bands raised by HSE06's shift. Tauc's line is fitted where α is 100,000 to 400,000 per cm. The index is at 1550 nm, from that spectrum alone. The index leaves out the defects' absorption, below the Tauc gap or under 0.25 eV in r²SCAN. From that cut up to the foot of the range of Tauc's fit, or to 0.2 eV above the cut if that is higher, ε₂ is capped by a curve of Tauc's form, (1 − cut/E)², which is scaled to meet the spectrum there, so that ε₂ falls to zero with no step. That shape is a choice. The index's standard error holds the cut and the cap still. A nearly gapless cell's index can be a fifth from the others'. In plain r²SCAN the mean gap of the cells is 1.75 eV at Γ, but 1.67 eV on the spectrum's mesh, so a gap at Γ can overstate a cell's band gap.", "check_against_measurements": "None of these values has been checked against measurements.", "density_g_per_cm3": {"mean": 2.895, "standard_error": 0.024, "cells": 4}, "youngs_modulus_gpa": null, "refractive_index": {"mean": 2.316, "standard_error": 0.023, "cells": 4}, "static_dielectric_constant": {"mean": 8.024, "standard_error": 0.295, "cells": 4}, "tauc_gap_ev": {"mean": 2.165, "standard_error": 0.046, "cells": 4}, "mean_coordination": {"mean": 2.19, "standard_error": 0.002, "cells": 4}, "mean_bond_length_angstrom": {"mean": 2.282, "standard_error": 0.003, "cells": 4}, "formation_energy_ev_per_atom": {"mean": -0.051, "standard_error": 0.003, "cells": 4}, "reuss_lower_bound_on_youngs_modulus_gpa": null, "neighbours": {"S": {"S": {"number": 1.298, "median_distance_angstrom": 2.061}, "Sb": {"number": 0.702, "median_distance_angstrom": 2.486}}, "Sb": {"S": {"number": 3.0, "median_distance_angstrom": 2.486}}}, "spectrum": {"note": "Near and below the gap it includes the defect states that so fast a quench leaves. There one cell's transition can dominate, and so coarse a mesh can exaggerate it.", "photon_energy_ev": [1.2, 1.7, 2.2, 2.7, 3.2, 3.7, 4.2, 4.7, 5.2], "epsilon_2": [0.0, 0.0, 0.03, 0.981, 3.149, 5.136, 6.444, 7.042, 7.158]}, "each_cells_hse06_gap_between_levels_at_gamma_ev": [2.539, 2.198, 2.35, 2.298], "hse06_shift_of_the_spectrum_ev": 0.621, "each_cells_refractive_index": [2.252, 2.359, 2.333, 2.317], "notes_on_the_results": {"why_null": "Values of youngs_modulus_gpa and reuss_lower_bound_on_youngs_modulus_gpa that aren't known to be sound are left out.", "remarks": ["HSE06's highest filled and lowest empty levels at Γ may be a defect's.", "HSE06's shift is how much further apart it puts the six levels on each side of the gap, on average, than r²SCAN does.", "Tauc's line is fitted to the cells' mean r²SCAN spectrum of independent electrons, raised by HSE06's shift, where α is 100,000 to 400,000 cm⁻¹.", "The cells that have a spectrum have a mean density of 2.895 g/cm³.", "The index depends on the place and the shape of its cut. With a linear ramp from 0.2 eV below the cut to 0.2 eV above it, in place of the cap, it would be 2.315."]}, "run_times": ["melt and quench on a learned NEP in LAMMPS, and an anneal on PET-MAD-S 1.6, of which only 4 hot melts are used here, 6 runs (97 to 104 atoms): 1,050 to 1,598 s each on 4 vCPUs (AMD EPYC).", "r²SCAN+rVV10 dynamics in the DFT code, for one of a quench's four stages, 16 runs (97 to 104 atoms): 264 to 473 s each on one H100.", "r²SCAN+rVV10 relaxation, 4 runs (97 to 104 atoms): 125 to 486 s each on 8 vCPUs (Intel Xeon).", "r²SCAN optical spectrum and HSE06 levels in the DFT code, 4 runs (97 to 104 atoms): 58 to 155 s each on 16 vCPUs (AMD EPYC, Intel Xeon).", "r²SCAN+rVV10 elastic constants in the DFT code, with the ions' moves proposed by the learned potential PET-MAD-S 1.6, 4 runs (97 to 104 atoms): 154 to 297 s each on 16 vCPUs (AMD EPYC, Intel Xeon).", "r²SCAN response to a field in the DFT code, 4 runs (97 to 104 atoms): 14 to 21 s each on one H100.", "r²SCAN+rVV10 force constants in the DFT code, along moves proposed by the learned potential PET-MAD-S 1.6, 4 runs (97 to 104 atoms): 106 to 226 s each on 16 vCPUs (AMD EPYC, Intel Xeon)."]}